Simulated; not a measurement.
{"formula": "CaNiCuAl", "space_group": "R3m", "property": "orbital make-up of the electronic states", "method": {"name": "r²SCAN, with Löwdin's projections of the states", "program": "our DFT code", "known_error": "In our tests on 61 crystals, our DFT code and VASP agreed within 0.05 eV on a centre and 1 point on a share nine times in ten, but another choice of orbitals often changes a share by 10 to 60% of itself, and typically moves a centre by 0.1 eV, or by 0.3 for an early metal's d and 0.7 for a metal's p."}, "notes": ["Our DFT code projects the states on free atoms' orbitals, made orthogonal by Löwdin's method, and our own script averages over energy, so counts and shares are approximate.", "A shell's centre is the mean energy of the middle 80% of its filled states, over all its element's atoms, and its marks are the means around their 10% and 90% points. Its count includes its share of the bonds, so a formally empty shell has one too.", "Energies are from the Fermi level, and states are counted down to −12 eV, or −17 for Al 3p. A shell may have gaps between its marks, so its centre is a mean and needn't be a level. Weight in a distant band can pull a mark far out, and the centre too.", "Densities of states are of both spins, and are converged to about 5%, except beside narrow peaks and in dips. Those at the Fermi level are averaged over about 0.1 eV, so beside a steep edge they take in its tail.", "The rest of the states lies in shells that aren't named, such as most elements' outer s, or in no orbital, as between the atoms. Most metals' empty p shells aren't projected on, so their neighbours' counts and shares take in part of that weight.", "The empty d shell of Ca is projected on for the shares, and not for the counts.", "The d shell of Ca is wide enough to take in part of the neighbours' states, so its weight at the Fermi level can be too high."], "values": {"filled_shells": {"Ni 3d": {"electrons_per_atom": 9.0, "centre_eV": -1.67, "lower_mark_eV": -3.1, "upper_mark_eV": -0.9}, "Cu 3d": {"electrons_per_atom": 9.8, "centre_eV": -3.39, "lower_mark_eV": -4.1, "upper_mark_eV": -2.1}, "Al 3p": {"electrons_per_atom": 2.9, "centre_eV": -2.66, "lower_mark_eV": -5.2, "upper_mark_eV": -0.4}}, "states_at_the_fermi_level_per_eV_per_atom": 0.52, "mean_states_per_eV_per_atom_in_ranges_from_the_fermi_level": {"−1.5 to 0 eV": 1.06, "−0.3 to 0 eV": 0.54, "0 to 0.3 eV": 0.46, "0 to 1.5 eV": 0.46}, "shares_at_the_fermi_level_percent": {"Al 3p": 35, "Ni 3d": 24, "Ca 3d": 13, "Cu 3d": 5, "the rest": 22}, "states_at_the_fermi_level_per_eV_per_atom_of_its_element": {"Ca 3d": 0.28, "Ni 3d": 0.49, "Cu 3d": 0.11, "Al 3p": 0.73}}, "structure": {"cell": {"a": 4.166, "c": 14.863}, "sites": [["Ca", "3a", 0, 0, 0], ["Ni", "3a", 0, 0, 0.188], ["Cu", "3a", 0, 0, 0.8093], ["Al", "3a", 0, 0, 0.506]], "relaxed_in": "r²SCAN", "starting_structure": "a calculated one from the Alexandria database"}, "ground_state": {"method": "r²SCAN", "program": "our DFT code", "energy_above_hull_meV_per_atom": 70, "magnetic_order": "none"}, "notes_on_the_results": {"notes": ["Within 1.5 eV of the Fermi level the density of states, per eV and atom and averaged over about 0.1 eV, is highest (3.68) at −1.40 eV. It stays above half of that from −1.63 to −1.27 eV, which reaches beyond those 1.5 eV. Within 1.5 eV of the Fermi level it is lowest (0.37) at +0.95 eV."]}, "run_times": {"this_property": ["Our DFT code, r²SCAN single point with density of states, 2 runs (4 atoms, 10×10×10 k-mesh, 19×19×19 k-mesh for the density of states): 59 to 61 s each on 4 vCPUs (AMD EPYC).", "Of these, the runs added for the analysis of the shells (methods run: r²SCAN) used 3.9 vCPU-minutes.", "Of these, the runs added for the analysis of the Fermi level (methods run: r²SCAN) used 4.1 vCPU-minutes.", "A calculation may also rest on runs that weren't added for it."]}}